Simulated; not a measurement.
{"formula": "Ba2(C2HO4)2(C2O4)·2H2O", "space_group": "P2_1/c", "property": "band gap", "method": {"name": "HSE06, without phonons or spin–orbit coupling, but for the values that name the coupling", "program": "dft", "known_error": "In our tests on crystals other than halides to which it gave 4 to 6 eV, HSE06 missed 14 measured band gaps by 0.4 eV on average, nearly always too narrow, and 28 edges of absorption by as much, either way."}, "notes": ["HSE06's band edges were sought on its k-mesh, at points where the ground state's bands lie at or near their edges, and where its own levels pointed to a narrower gap. So a place that symmetry doesn't fix is usually taken from those bands, and is only rough.", "Coordinates of k are in the reciprocal axes of the conventional cell."], "values": {"band_gap_eV": 4.57, "gap_type": "indirect", "valence_top_at": "zone-boundary point k = (0.5, 0, −0.5)", "conduction_bottom_at": "Γ", "least_direct_gap_eV": 4.71, "least_direct_gap_at": "near k = (0.06, 0.08, 0.26)", "band_gap_with_spin_orbit_eV": 4.57}, "structure": {"cell": {"a": 5.659, "b": 18.056, "c": 8.054, "beta": 126.64}, "sites": [["Ba", "4e", 0.1573, 0.0855, 0.3844], ["H", "4e", 0.1304, 0.6025, 0.8373], ["H", "4e", 0.2289, 0.5663, 0.7068], ["H", "4e", 0.3104, 0.7466, 0.8363], ["C", "4e", 0.1075, 0.2336, 0.667], ["C", "4e", 0.3687, 0.2299, 0.1829], ["C", "4e", 0.4833, 0.5158, 0.5828], ["O", "4e", 0.0705, 0.166, 0.6324], ["O", "4e", 0.0425, 0.7232, 0.3066], ["O", "4e", 0.2592, 0.5548, 0.5162], ["O", "4e", 0.2478, 0.5626, 0.8373], ["O", "4e", 0.3208, 0.0001, 0.7312], ["O", "4e", 0.433, 0.165, 0.2292], ["O", "4e", 0.5066, 0.2233, 0.6438]], "relaxed_in": "r²SCAN+rVV10", "starting_structure": "a calculated one from the Materials Project"}, "ground_state": {"method": "r²SCAN+rVV10", "program": "dft", "energy_above_hull_meV_per_atom": 54, "band_gap_eV": 3.23, "magnetic_order": "none"}, "notes_on_the_results": {"notes": ["Spin–orbit coupling doesn't change the gap in r²SCAN on this structure, and so is taken not to change HSE06's."]}, "run_times": {"this_property": ["HSE06 single point with band energies (56 atoms, 10 k-points, bands at 8 k-points): 54 s on 32 vCPUs (AMD EPYC).", "r²SCAN single point, 2 runs (56 atoms): 10 s (16 k-points) and 25 s (72 k-points) on 16 vCPUs (AMD EPYC).", "r²SCAN single point with band energies, 3 runs (56 atoms, 16 k-points): from 16 s (bands at 15 k-points) to 33 s (bands at 60 k-points) on 16 vCPUs (AMD EPYC), summing to 80 s.", "r²SCAN+SOC single point with band energies (56 atoms, 16 k-points, with a search for the band edges over many further k-points): 35 s on 16 vCPUs (AMD EPYC).", "Together these used 69 vCPU-minutes.", "Of these, the runs added for a study of the band edges with spin–orbit coupling (methods run: r²SCAN, r²SCAN+SOC) used 40 vCPU-minutes.", "A calculation may also rest on runs that weren't added for it."]}}